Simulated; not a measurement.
{"formula": "FeAsS", "space_group": "P2_1/c", "property": "doping limits", "method": {"name": "r²SCAN supercells of the charged native defects, at one k-point, corrected for their size, and set against HSE06's band edges", "program": "VASP 6.6.1, with our DFT code for the band edges and the permittivity, and pydefect 0.10.1 for the correction", "known_error": "Where two crystals' limits differed by 0.75 eV or more, the one with the lower value had reached the higher measured carrier density in 26 of 26 p-type pairs, mostly against three oxides, and 36 of 47 n-type ones, and in wide gaps the limits can be too hopeful by 0.7 eV or more."}, "notes": ["A limit is the Fermi level at which the first of these native defects costs nothing, and says nothing of whether a dopant dissolves or is shallow."], "structure": {"cell": {"a": 5.697, "b": 5.643, "c": 5.714, "beta": 111.72}, "sites": [["Fe", "4e", 0.2126, 0.0087, 0.2038], ["As", "4e", 0.3527, 0.6304, 0.1288], ["S", "4e", 0.1523, 0.1304, 0.8225]], "relaxed_in": "r²SCAN", "starting_structure": "a measured one from the Crystallography Open Database"}, "values": {"host_band_gap_eV": 1.28, "p_type_limit_above_valence_band_eV": 0.19, "n_type_limit_below_conduction_band_eV": 0.18, "growth_for_these_limits": "the best for each doping"}, "ground_state": {"method": "r²SCAN", "program": "our DFT code", "energy_above_hull_meV_per_atom": 5, "magnetic_order": "none"}, "notes_on_the_results": {"notes": ["The limits are from vacancies of Fe, As and S; the vacancy of a whole AsS group; interstitial Fe, As and S; the antisites Fe on As, Fe on S, As on Fe, As on S, S on Fe and S on As. Net charges are in brackets, with any spin. The elements' usual charges are no guide here, so each is taken with its electrons paired at growing charges of both signs, up to one that is too great for it, and beyond 4 only as far as its ions' full charges lead. Unpaired electrons are tried where one of those states has a level for them. A listed state needn't be the defect's stable one anywhere in the gap, and at a high charge may include carriers that the host traps beside it. High spins are tried on an added Fe atom, but seldom on those around a defect. A defect that rebuilds its bonds in a way that wasn't calculated may cost less, which would make a limit too hopeful. No group was calculated as an interstitial. The supercell has 72 atoms, and its images lie 10.7 Å apart. There, at one mean-value k-point, away from Γ, VASP relaxed 251 defect structures with PBEsol, and then, with r²SCAN, each defect's best at each charge that it held. A relaxation stops, often at its first step in the second functional, once it is predicted to gain under 4 meV more in the first or 8 meV in the second, and that gain is counted. One that runs out of steps may have up to 50 meV left. The size correction (after Kumagai and Oba) uses a static permittivity of 29 to 33 by axis.", "Aligned by the mean electrostatic potential, HSE06's valence-band top lies 0.34 eV below r²SCAN's, and its conduction-band bottom 0.13 eV above r²SCAN's, whose gap is 0.81 eV with the supercell's settings. HSE06 may make the gap of a non-magnetic compound of Fe far too wide, as it does that of pyrite, FeS₂, by over 1 eV, and the limits then too deep. The chemical potentials are bounded by the crystal's competing phases, calculated in our DFT code with r²SCAN at 0 K. Any lower form of its own formula is ignored. These energies put the crystal 5 meV per atom above its competing phases of other formulas, which is within the functional's error, so it is taken as level with them, which narrows the chemical potentials' range or fixes them.", "p-type limit: 0.19 eV, counted from the valence-band top into the gap. With the Fermi level there, S on As (+) costs nothing. By HSE06's edges that is too near the edge to tell whether p-type doping is hindered. This is with chemical potentials, counted from the elements at 0 K, of −0.40 eV for Fe, 0.00 eV for As and −0.70 eV for S, in equilibrium with elemental As, solid FeS from the Materials Project and solid FeAs₂ from the Materials Project.", "In that growth, with the Fermi level at the valence-band top, the formation energies, in the order in which the donors would pin it, are −0.19 eV for S on As (+), 0.71 eV for interstitial Fe (4+, spin 2), 0.83 eV for As on Fe (3+, spin 1), 0.90 eV for interstitial Fe (3+, spin 3/2), 1.44 eV for As on Fe (4+, spin 1/2), 2.02 eV for S on Fe (5+, spin 1/2), 1.71 eV for S on Fe (4+, spin 1), 1.49 eV for Fe on As (3+, spin 1), 1.59 eV for S on Fe (3+, spin 1/2), 2.70 eV for interstitial As (5+), 1.20 eV for As on Fe (2+, spin 1/2), 1.32 eV for interstitial Fe (2+, spin 2), 2.28 eV for the As vacancy (3+), 3.04 eV for interstitial As (4+, spin 1/2), 3.91 eV for interstitial S (5+, spin 1/2), 1.77 eV for Fe on As (2+, spin 3/2), 3.69 eV for interstitial S (4+, spin 1), 1.98 eV for the As vacancy (2+, spin 1/2), 2.03 eV for S on Fe (2+), 2.19 eV for the Fe vacancy (2+), 2.34 eV for Fe on S (2+, spin 2), 3.59 eV for interstitial As (3+, spin 1), 3.91 eV for interstitial S (3+, spin 1/2), 3.33 eV for the S vacancy (2+), 1.84 eV for As on Fe (+), 5.64 eV for the AsS vacancy (3+), 1.96 eV for interstitial Fe (+, spin 3/2), 2.01 eV for the Fe vacancy (+, spin 1/2), 2.03 eV for the As vacancy (+, spin 1), 2.07 eV for Fe on As (+, spin 1), 4.36 eV for interstitial As (2+, spin 3/2), 4.38 eV for the AsS vacancy (2+, spin 1/2), 4.40 eV for interstitial S (2+), 2.45 eV for the S vacancy (+, spin 1/2), 2.69 eV for S on Fe (+, spin 1/2), 2.72 eV for Fe on S (+, spin 5/2), 4.03 eV for the AsS vacancy (+, spin 2), 5.02 eV for interstitial S (+, spin 1/2) and 5.40 eV for interstitial As (+, spin 1). Where a defect costs more at a greater charge, by these energies it never takes that charge with the Fermi level in the gap. S on As (+) has 3 Fe at 2.30 to 2.33 Å and 1 S at 2.42 Å, where As had 3 Fe at 2.37 to 2.40 Å and 1 S at 2.37 Å.", "n-type limit: 0.18 eV, counted from the conduction-band bottom into the gap. With the Fermi level there, As on S (−) costs nothing. By HSE06's edges that is too near the edge to tell whether n-type doping is hindered. This is with chemical potentials, counted from the elements at 0 K, of −0.43 eV for Fe, 0.00 eV for As and −0.67 eV for S, in equilibrium with elemental As, solid FeS from the Materials Project and solid Fe₄S₅ from Alexandria. The limit depends on how stable solid Fe₄S₅ really is, for which only a predicted structure was used.", "In that growth, with the Fermi level at the conduction-band bottom, the formation energies, in the order in which the acceptors would pin it, are −0.18 eV for As on S (−), 2.48 eV for the As vacancy (4−, spin 1/2), 1.95 eV for the As vacancy (3−, spin 1), 3.19 eV for the Fe vacancy (4−), 2.44 eV for Fe on As (3−, spin 2), 2.61 eV for the Fe vacancy (3−, spin 1/2), 1.81 eV for the As vacancy (2−, spin 1/2), 4.05 eV for the AsS vacancy (4−, spin 1/2), 2.23 eV for Fe on As (2−, spin 5/2), 2.39 eV for the Fe vacancy (2−, spin 1), 4.85 eV for Fe on S (4−), 2.47 eV for the S vacancy (2−), 3.91 eV for the AsS vacancy (3−, spin 2), 3.11 eV for Fe on S (2−, spin 2), 3.16 eV for interstitial Fe (2−), 3.81 eV for the AsS vacancy (2−, spin 5/2), 1.92 eV for the As vacancy (−, spin 1), 6.42 eV for interstitial As (3−), 2.15 eV for Fe on As (−, spin 2), 2.32 eV for the Fe vacancy (−, spin 1/2), 2.57 eV for the S vacancy (−, spin 1/2), 2.80 eV for interstitial Fe (−, spin 3/2), 5.80 eV for interstitial S (2−), 2.96 eV for Fe on S (−, spin 3/2), 3.14 eV for As on Fe (−), 6.32 eV for interstitial As (2−, spin 1/2), 4.17 eV for the AsS vacancy (−, spin 1), 5.81 eV for interstitial S (−, spin 1/2) and 5.85 eV for interstitial As (−). Where a defect costs more at a greater charge, by these energies it never takes that charge with the Fermi level in the gap. As on S (−) has 3 Fe at 2.29 Å and 1 As at 2.39 Å, where S had 3 Fe at 2.17 to 2.21 Å and 1 As at 2.37 Å.", "The Fe vacancy (4+), the Fe vacancy (3+), the S vacancy (4+), the S vacancy (3+), interstitial Fe (5+), Fe on S (4+), Fe on S (3+), As on S (+), S on As (3+) and S on As (2+) are left out, since each doesn't hold that charge here, and takes electrons from the valence band or from distant atoms. The As vacancy (5−), the S vacancy (4−), the S vacancy (3−), interstitial Fe (4−), interstitial Fe (3−), interstitial S (4−), interstitial S (3−), Fe on As (4−), Fe on S (3−), As on Fe (3−), As on Fe (2−), As on S (3−), As on S (2−), S on Fe (2−), S on Fe (−) and S on As (−) are left out, since each doesn't hold that charge here, and gives electrons to the conduction band or to distant atoms. Whether a defect holds a charge was tested only in PBEsol or r²SCAN, so a state that is left out might be held with the Fermi level between r²SCAN's band edge and HSE06's. The p-type limit lies beyond r²SCAN's own band edge, so such a state could pin the Fermi level sooner. A hole or an electron in a wide orbital that is made of a band's own states is taken to move with that band's edge from r²SCAN to HSE06. The formation energies above include that change, which is 0.68 eV for the Fe vacancy (2+), 0.68 eV for the As vacancy (3+), 0.34 eV for the As vacancy (2+, spin 1/2), 0.68 eV for the S vacancy (2+), 1.35 eV for the AsS vacancy (3+), 0.68 eV for the AsS vacancy (2+, spin 1/2), 0.27 eV for interstitial As (+, spin 1), 0.13 eV for interstitial As (2+, spin 3/2), 0.34 eV for interstitial S (5+, spin 1/2), 0.68 eV for As on Fe (4+, spin 1/2), 0.34 eV for S on Fe (4+, spin 1), 0.68 eV for S on Fe (5+, spin 1/2), 0.27 eV for the Fe vacancy (2−, spin 1), 0.80 eV for the Fe vacancy (4−), 0.53 eV for the Fe vacancy (3−, spin 1/2), 0.13 eV for the As vacancy (3−, spin 1), 0.13 eV for the As vacancy (2−, spin 1/2), 0.27 eV for the As vacancy (4−, spin 1/2), 0.13 eV for the AsS vacancy (3−, spin 2), 0.13 eV for the AsS vacancy (4−, spin 1/2), 0.13 eV for interstitial Fe (−, spin 3/2), 0.27 eV for interstitial As (−), 0.27 eV for interstitial As (3−), 0.40 eV for interstitial As (2−, spin 1/2), 0.13 eV for interstitial S (−, spin 1/2), 0.27 eV for Fe on As (3−, spin 2), 0.13 eV for Fe on As (2−, spin 5/2), 0.13 eV for Fe on S (2−, spin 2) and 0.27 eV for As on Fe (−).", "The remaining notes are on the crystal's structure and ground state.", "At its size, the gap in r²SCAN is typically 20 to 40% too narrow, by our tests, and can be under half the real one."]}, "run_times": {"this_property": ["Our DFT code, r²SCAN single point (12 atoms, 48 k-points): 8 s on 4 vCPUs (AMD EPYC).", "Our DFT code, HSE06 single point with band energies (12 atoms, 96 k-points, bands at 7 k-points): 3.3 min on 16 vCPUs (AMD EPYC).", "Our DFT code, HSE06 single point (12 atoms, 96 k-points): 1.8 min on 16 vCPUs (AMD EPYC).", "Our DFT code, r²SCAN single point with band energies (12 atoms, 5×5×5 k-mesh, bands at 4 k-points): 16 s on 4 vCPUs (AMD EPYC).", "Our DFT code, r²SCAN DFPT Γ-point phonons, permittivity and Born charges with their ground state (12 atoms, 150 k-points, further k-points of its own for the field's response): 57 s on 16 vCPUs (AMD EPYC).", "pydefect, finite-size charge corrections, 380 runs: 2 to 4 s each on 4 vCPUs, summing to 14 min.", "Its runs, timed or not, include those on the perfect crystal, and any on an element, but not those behind its hull of competing phases."]}}